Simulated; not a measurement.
{"formula": "SnS", "space_group": "Pnma", "property": "relaxed structure and ground state", "method": {"name": "LDA", "program": "dft", "in_general": "The crystal is relaxed with density functional theory in a plane-wave PAW code, using LDA, the local density approximation, with spin. DFT starts from a learned potential's guess (PET-MAD or PET-OMat) where that lies near the starting structure, and from the starting structure too where the guess goes far. A few collinear magnetic orders are tried wherever a moment survives, and the relaxation keeps the starting symmetry unless such an order lowers it. All this is at 0 K, for perfectly ordered crystals, without zero-point energy, spin–orbit coupling, a Hubbard U or long-range dispersion forces.", "caveats": ["Its PAW files were made for PBE, and in tests two programs' LDA formation energies typically differed by 0.01 eV per atom, and by 0.02 in oxides."]}, "values": {"volume_Å3_per_atom": 22.7, "density_g_per_cm3": 5.51, "formation_energy_eV_per_atom": -0.502, "band_gap_eV": 0.51, "least_direct_gap_eV": 0.6, "magnetic_order": "none"}, "structure": {"cell": {"a": 10.973, "b": 3.952, "c": 4.188}, "sites": [["Sn", "4c", 0.1177, 0.25, 0.1102], ["S", "4c", 0.354, 0.25, 0.0266]], "relaxed_in": "LDA", "starting_structure": "a measured one from the Crystallography Open Database", "before_relaxation": {"space_group": "Pnma", "cell": {"a": 11.2, "b": 3.987, "c": 4.334}, "sites": [["Sn", "4c", 0.1194, 0.25, 0.1198], ["S", "4c", 0.3508, 0.25, 0.0207]]}}, "measured": ["Measured at an unlisted temperature: a = 11.200 Å, b = 3.987 Å and c = 4.334 Å (Zeitschrift für Kristallographie 148, 295, 1978; COD 8104281). The relaxed volume is 6.2% smaller. In the measured cell, the relaxed fractional coordinates put every atom within 0.05 Å of its measured place."], "notes_on_the_results": {"notes": ["Relaxed SnS: space group Pnma, 8 atoms in the primitive cell, 22.70 Å³ per atom, 5.51 g/cm³", "Neighbours: Sn has 6 S (3 at 2.62 to 2.65 and 3 at 3.16 to 3.27 Å) and 2 Sn at 3.38 Å. S has 6 Sn (3 at 2.62 to 2.65 and 3 at 3.16 to 3.27 Å).", "The strongest bonds, judged by their lengths, form layers, and the shortest contact between those is Sn–S at 3.27 Å.", "Formation energy: −0.502 eV per atom, from white Sn (space group I4_1/amd; LDA puts this form 18 meV per atom lower than grey Sn) and orthorhombic S₈ (space group Fddd).", "Magnetism: no moments survive from a start with parallel spins.", "Band gap (LDA): 0.51 eV, indirect, from a point near k = (0, 0, 0.43) to a point near k = (0.03, 0.31, 0). The least direct gap is 0.60 eV, at a point near k = (0, 0.31, 0). Here k is in the reciprocal axes of the conventional cell."]}, "run_times": {"this_calculation": ["LDA single point (8 atoms, 50 k-points, spin-polarised): 14 s on 4 vCPUs (AMD EPYC).", "LDA relaxation, 2 runs (8 atoms): 43 s (100 k-points, 9 steps) and 74 s (200 k-points, 8 steps) on 4 vCPUs (AMD EPYC).", "LDA single point with band energies, 4 runs (8 atoms, 120 k-points): from 5 s (bands at 8 k-points) to 20 s (bands at 145 k-points) on 4 vCPUs (AMD EPYC), summing to 41 s.", "Together these used 11 vCPU-minutes."]}}